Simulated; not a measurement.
{"formula": "CsNa2TaO4", "space_group": "I-42m", "property": "spin–orbit splittings at the band edges", "method": {"name": "r²SCAN with spin–orbit coupling", "program": "dft", "known_error": "In our tests on 11 semiconductors with no atom heavier than tellurium, r²SCAN's split-off energies were typically 5% under the measured ones (in Carrier and Wei, arXiv:cond-mat/0403409), while its gaps are usually too narrow, and its spin splittings have had only one test against measurement (Sakano et al., arXiv:1205.3005)."}, "notes": ["The bands, and so the gap, were made self-consistent with spin–orbit coupling, with no atom moved.", "The remaining notes are on the crystal's structure and ground state.", "In a wide-gap oxide of Ti, V, Nb, Ta, Mo or W, the gap in r²SCAN is typically 0 to 15% below the measured edge of absorption, by our tests."], "values": {"r²SCAN_gap_without_the_coupling_eV": 4.37, "r²SCAN_gap_with_the_coupling_eV": 4.34, "valence_top_at": "Γ", "conduction_bottom_at": "Γ", "valence_spin_splitting_meV": 0, "valence_spin_splitting_coefficient_α_eV_Å": "under 0.05", "conduction_spin_splitting_meV": 0, "conduction_spin_splitting_coefficient_α_eV_Å": "under 0.05"}, "structure": {"cell": {"a": 6.009, "c": 7.949}, "sites": [["Cs", "2a", 0, 0, 0], ["Na", "4d", 0, 0.5, 0.25], ["Ta", "2b", 0, 0, 0.5], ["O", "8i", 0.177, 0.177, 0.3626]], "relaxed_in": "r²SCAN", "starting_structure": "a calculated one from the Alexandria database"}, "ground_state": {"method": "r²SCAN", "program": "dft", "energy_above_hull_meV_per_atom": 59, "magnetic_order": "none"}, "notes_on_the_results": {"notes": ["Without the coupling, neither edge is a threefold level that lies clear of the other bands, so no split-off energy is given.", "Spins at the valence edge: the band's two branches lie within 1 meV of each other. Near Γ they have no splitting that is linear in k, or one with a coefficient under 0.05 eV Å. The fit gives about 0.009, which is too small to be resolved here.", "Spins at the conduction edge: the band's two branches lie within 1 meV of each other. Near Γ they have no splitting that is linear in k, or one with a coefficient under 0.05 eV Å. The fit gives about 0.014, which is too small to be resolved here."]}, "run_times": {"this_property": ["r²SCAN+SOC single point with band energies (8 atoms, 75 k-points, with a search for the band edges over many further k-points): 13 s on 16 vCPUs (Intel Xeon)."]}}